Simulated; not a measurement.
{"what": "Modifying a surface, as before an etch: OH replaced by F, on a rearranged form of hydroxylated α-Al₂O₃(1-102), with terminal OH and bridging OH", "coverage": "1 exchange in the cell, which is 0.8 per nm², or 1/5 for each (1×1) cell of the unreconstructed face", "series": "The coverage changes, through 1, 2, 4 and 6 in the cell.", "method": "Plane-wave PAW DFT in our DFT code, with a smooth cutoff centred on 570 eV, a Γ-centred 2×2 mesh, a dipole correction, and Gaussian smearing of 0.02 eV, extrapolated to zero. Slabs and gases were relaxed in r²SCAN+rVV10. RPBE, rev-vdW-DF2 and HSE06 are single points on the r²SCAN+rVV10 structures and lattice, and of those only rev-vdW-DF2 has dispersion. The cell keeps the untreated lattice, so a modified layer can be strained. Energies have no zero-point, thermal or spin–orbit terms, and none is a barrier. Each slab's energy had a search for lower electronic states, spin-polarised ones included (a lighter one in HSE06). Each gas is the lowest of a few shapes, in each functional's own lowest spin, which needn't be the measured ground state.", "starting_surface": "Al₆₀H₂₀O₁₀₀, over 121.7 Å². The slab was cut from the bulk crystal, with 3 layers of five planes, of which the lowest is held. Water was split on it, at places that were sought with the learned potential PET-MAD and ranked in r²SCAN+rVV10. Its back has the same ending, which is held too. All that, and any count in its name, describes the surface as it was first made. A further search with nothing added, on learned potentials and then in DFT, found a rearranged form, which is the start here. Its energy against the first, in eV a cell, is -0.35 in r²SCAN+rVV10, +0.01 in RPBE and -0.27 in rev-vdW-DF2. Back bonds broken: none. New ones: none. It has 4 fewer OH and 2 more H₂O. A real surface needn't have this form.", "search": "Basin hopping with short anneals, on the learned potentials PET-MAD-XS and PET-MAD-S (1.6), which have no spin, tried 4,901 structures, with the added atoms on the surface, in its bonds and beneath it. The lowest from a search that began on the surface as it was first made was a start and a candidate too. The lowest structures with other added elements were also tried here, first on a learned potential. The surface's own atoms could move, but none was added or lost beyond the exchange, which fixes only the net composition. A structure didn't count if a molecule had come off (but for a hydride that hydrogen bonds hold), if two like added atoms had bonded, if one lay among the held atoms, or if it stood over 6 Å above the starting top. DFT calculated 17 of them and relaxed 13, with PET-MAD-S choosing the optimiser's steps. The lowest in this cell needn't be the real surface's form, nor one that it can reach.", "known_errors": "This surface's values haven't been checked against measurements. On elemental metals, r²SCAN+rVV10 overbound 14 measured adatoms by a mean 12% of their bonds (0.41 eV), and RPBE erred by 5%. Against nine measured enthalpies of reactions among main-group gases, the bare electronic energies were off by a mean 2% (0.16 eV) in r²SCAN+rVV10, 8% in RPBE, 5% in rev-vdW-DF2 and 2% in HSE06. Against four of tungsten's fluorides, which also lack spin–orbit coupling, r²SCAN+rVV10 overbound by a mean 7% (0.9 eV). Removal energies haven't been checked against measurements, and aren't etch rates. They can jump by several eV between coverages, with how well the hole heals. Of about 1,600 whose remaining atoms another calculation also reached, a fifth were over 10% lower with the rest in its lowest known form. RPBE's removal energies can be far below the others'. In one test each on Si, TiN and HfO₂, relaxing the slabs in RPBE at its own volume raised them by 1, 5 and 19% (up to 0.65 eV), which closed under a fifth of that difference. A second search, twice as hard and from another seed, ended over 0.05 eV a cell above or below the first in 3 of 78 plain overlayers, and in 33 of 76 rebuilt layers. Those 33 differed by a median 3% of the mean reaction energy (0.04 eV), and four by over 10%. On the same structures and one k-point, VASP differed from our DFT code by a mean 0.7% in both 173 reaction energies (0.01 eV) and 100 removal energies (0.03 eV).", "lowest_structure_in_r²SCAN+rVV10": "The added atoms lie on the surface, and break none of its back bonds.", "reaction_energies_eV (negative is downhill)": [{"reaction": "OH(surface) + HF(g) → F(surface) + H₂O(g)", "mean_from_the_starting_surface": {"r²SCAN+rVV10": -0.57, "RPBE": -0.63, "rev-vdW-DF2": -0.52, "HSE06": -0.59}, "methods_on_its_sign": "they agree"}, {"reaction": "OH(surface) + 1/2 F₂(g) → F(surface) + 1/2 O₂(g) + 1/2 H₂(g)", "mean_from_the_starting_surface": {"r²SCAN+rVV10": -0.9, "RPBE": -0.96, "rev-vdW-DF2": -0.8, "HSE06": -0.88}, "methods_on_its_sign": "they agree"}], "the_modified_layer": {"about": "All in r²SCAN+rVV10, as means over each group. For the surface's own atoms, two numbers are the values before and after the modification. Bonds are judged by distance. A back bond joins two of the starting surface's atoms, other than H and terminal groups, and counts as broken once it's 25% longer or another atom has gone into it. ICOHP (more negative for a stronger covalent bond, and not a bond energy) and the bond order ICOBI come from our DFT code's own, still provisional projection, and compare only between bonds of the same elements. Bader's charges are left out where their basins are in doubt. Löwdin's depend on the projection, and show only trends.", "added_atoms": [{"atoms": "1 F, bonded to 1 Al", "height_over_those_Å": 1.53, "Bader_charge_e": -0.89, "Löwdin_charge_e": -0.56, "F–Al": {"length_Å": 1.737, "ICOHP_eV": -6.79, "ICOBI": 0.5}}], "lowest_and_highest_added_atom_over_the_starting_top_Å": [-0.79, -0.79], "mean_distance_to_the_nearest_like_added_atom_Å": {"F": 10.8}, "the_surface's_atoms": [{"atoms": "1 Al, bonded to 1 F of the added atoms", "rise_Å": -0.01, "Bader_charge_e": [2.6, 2.61], "change_of_Löwdin_charge_e": 0.05, "back_bonds_an_atom": {"before": 5.0, "kept": 5.0}, "kept_back_bonds": {"to": "O", "length_Å": [1.951, 1.946], "ICOHP_eV": [-4.33, -4.34], "ICOBI": [0.375, 0.377]}}], "broken_back_bonds_in_the_cell": 0}, "levels_eV": {"about": "The edges are the highest filled and lowest empty levels on the mesh, from the vacuum over the top face. The whole slab's are often states of its untreated back, so the upper half's take only levels with a third or more of their weight above about the starting slab's middle, and can jump by 1 eV or more as a level crosses that share. They are a thin slab's, which may be surface states, and aren't the bulk's ionisation energy or electron affinity.", "edges": {"r²SCAN+rVV10": {"before": {"whole_slab": [-6.41, -1.4], "upper_half": [-6.41, -1.4]}, "after": {"whole_slab": [-6.62, -1.55], "upper_half": [-6.62, -1.55]}}, "HSE06": {"before": {"whole_slab": [-7.22, -1.23], "upper_half": [-7.22, -1.23]}, "after": {"whole_slab": [-7.44, -1.38], "upper_half": [-7.44, -1.28]}}}, "rise_of_the_vacuum_level_over_the_held_atoms'_potential": {"r²SCAN+rVV10": 0.21, "RPBE": 0.2, "rev-vdW-DF2": 0.2, "HSE06": 0.21}}, "other_structures": {"others_that_r²SCAN+rVV10_relaxed_to_within_0.01_to_0.2_eV_a_cell": 4, "some_with_other_sites_or_bonds (which needn't be the next lowest)": [{"r²SCAN+rVV10_energy_above_this_one_eV_a_cell": 0.65, "added_atoms": "1 F bonded to 3 Al. Broken bonds of the surface's own: 2."}]}, "structure": {"about": "Relaxed in r²SCAN+rVV10, in Cartesian Å, and without its 125 deepest atoms.", "cell": [[10.798, 0.0, 0.0], [0.674, 11.272, 0.0], [0.0, 0.0, 33.0]], "added": ["F 5.81 2.55 14.50"], "others": ["H 10.68 11.06 15.29", "H 6.24 4.47 15.04", "H 7.60 6.43 14.80", "H 10.44 1.89 14.76", "O 10.02 0.40 14.56", "O 6.52 5.23 14.52", "O 10.71 2.83 14.49", "O 8.18 7.17 14.48", "H 0.85 2.67 14.18", "H 7.50 7.84 14.15", "H 8.60 1.35 13.90", "H 4.37 3.62 13.89", "H 8.05 4.61 13.87", "O 8.31 2.05 13.26", "O 4.10 4.31 13.26", "O 8.80 4.68 13.22", "O 2.17 2.49 13.15", "O 6.62 8.81 13.13", "O 11.24 9.21 13.12", "O 2.41 11.10 13.12", "O 4.64 6.99 13.12", "O 6.37 0.19 13.11", "O 10.78 6.56 13.10", "Al 11.41 11.04 13.00", "Al 6.43 2.01 12.97", "Al 5.67 5.53 12.96", "Al 9.02 6.65 12.85", "Al 9.84 3.18 12.84", "Al 1.33 7.74 12.71", "Al 4.86 8.76 12.70", "Al 3.07 0.97 12.70", "Al 7.95 10.02 12.65", "Al 2.35 4.26 12.63", "O 2.23 6.04 12.21", "O 2.96 8.55 12.20", "O 4.64 10.56 12.20", "O 4.65 1.81 12.17", "O 6.38 3.77 12.17", "O 9.53 10.83 12.16", "O 0.53 4.06 12.14", "O 10.54 1.53 12.14", "O 8.82 8.36 12.12", "O 7.17 6.29 12.12", "Al 3.74 6.86 11.46", "Al 2.77 10.25 11.45", "Al 5.46 0.15 11.43", "Al 10.34 9.20 11.43", "Al 0.36 5.78 11.41", "Al 7.85 4.64 11.39", "Al 7.04 7.98 11.38", "Al 8.75 1.23 11.38", "Al 1.22 2.33 11.38", "Al 4.66 3.50 11.36"]}, "second_code": {"method": "r²SCAN+rVV10 single points on the same structures, in our DFT code and in VASP (600 eV), in eV. Both use one k-point, so they compare the codes and aren't converged values.", "OH(surface) + HF(g) → F(surface) + H₂O(g)": {"our DFT code": -0.57, "VASP": -0.56}}, "run_times": ["r²SCAN+rVV10 relaxation of the starting surface in our DFT code, with other functionals' single points, 2 runs (180 atoms): 586 to 1,087 s each on 16 vCPUs (AMD EPYC, AMD EPYC 9755).", "r²SCAN+rVV10 relaxations of a gas in our DFT code, with other functionals' single points, 5 runs (2 to 3 atoms): 29 to 1,851 s each on 8 vCPUs (AMD EPYC).", "relaxations with the treatment undone, on the learned potential PET-MAD-S (1.6): 643 s on 16 vCPUs (AMD EPYC 9755).", "HSE06 single points in our DFT code, from r²SCAN+rVV10's states, 2 runs (179 to 180 atoms): 42 to 50 s each on one H100.", "basin hopping on the learned potentials PET-MAD-XS and PET-MAD-S (1.6), 2 runs (179 atoms): 3,417 to 4,384 s each on 16 vCPUs (AMD EPYC).", "r²SCAN+rVV10 relaxations of a coverage's candidates in our DFT code, with other functionals' single points (179 atoms): 3,384 s on 16 vCPUs (Intel Xeon 6975P-C).", "relaxations with a learned potential, and not DFT, 3 runs (179 atoms): 1 to 2 s each on one shared H100.", "a look for atoms to remove, on the learned potential PET-MAD-S (1.6): 1 s on 16 vCPUs (AMD EPYC 9755).", "single point with r²SCAN+rVV10 in our DFT code, 2 runs (179 to 180 atoms): 99 to 100 s each on 16 vCPUs (AMD EPYC 9755)."]}